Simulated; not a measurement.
{"formula": "Fr5Sb2Br12", "space_group": "C2/m", "property": "electric field gradients and quadrupole couplings", "method": {"name": "r²SCAN+rVV10", "program": "dft", "known_error": "In our tests on 74 crystals, none a known magnet or with a U, 83 quadrupole couplings lay typically 10% from the measured ones, but small ones can be far off, and in four salts with nearly degenerate d orbitals Fe's Mössbauer splittings were mostly 1.6 to 3 times too large."}, "notes": ["The gradients are for atoms at rest. Vzz is the tensor's principal value of largest size. A coupling is the size of eQVzz/h, for the isotope's tabulated quadrupole moment Q (Stone, IAEA, INDC(NDS)-0833, 2021). A site's number counts its element's sites in the structure's order.", "Spin–orbit coupling is left out, which can move the gradients at and beside Sb. In our tests it moved some heavy elements' by next to nothing, and Bi's in Bi₂Se₃ by over half.", "We haven't compared a gradient at Fr1, Fr2 and Fr3 with measurement, so the known error doesn't cover it.", "The gradients are those of the magnetic state, whose order, uneven filling of the orbitals or slight distortion can give a site a gradient or an asymmetry that the structure's symmetry forbids. Where it makes a site's atoms differ, the largest is given. An NQR line leaves out the hyperfine field of that order, which would split it.", "The remaining notes are on the crystal's structure and ground state.", "Nearly all the compounds of Fr from which the hull is built are copies of like elements' compounds, so a missing competing phase is likelier than usual.", "Without a U, r²SCAN+rVV10 can turn an insulating oxide or halide with moments into a metal.", "r²SCAN+rVV10 can give a metal moments that are too large, or that the real one lacks, and can choose the wrong order."], "caution": "The crystal's structure or ground state is in some doubt; see the notes after the results.", "values": {"sites": {"Fr1": {"Vzz_1e21_V_per_m2": -22.6, "asymmetry": 0.25}, "Fr2": {"Vzz_1e21_V_per_m2": 11.8, "asymmetry": 0.29}, "Fr3": {"Vzz_1e21_V_per_m2": 10.6, "asymmetry": 0.1}, "Sb": {"Vzz_1e21_V_per_m2": -1.14, "asymmetry": 0.15, "isotope": "121Sb", "quadrupole_coupling_size_MHz": 15.0, "highest_NQR_line_MHz": 4.47}, "Br1": {"Vzz_1e21_V_per_m2": 25.4, "asymmetry": 0.02, "Vzz_axis": "along c (towards a neighbouring Sb)", "isotope": "79Br", "quadrupole_coupling_size_MHz": 189, "highest_NQR_line_MHz": 94.6}, "Br2": {"Vzz_1e21_V_per_m2": 34.8, "asymmetry": 0.09, "Vzz_axis": "along c (towards a neighbouring Sb)", "isotope": "79Br", "quadrupole_coupling_size_MHz": 260, "highest_NQR_line_MHz": 130}, "Br3": {"Vzz_1e21_V_per_m2": 30.3, "asymmetry": 0.1, "Vzz_axis": "towards a neighbouring Sb", "isotope": "79Br", "quadrupole_coupling_size_MHz": 226, "highest_NQR_line_MHz": 113}, "Br4": {"Vzz_1e21_V_per_m2": 29.9, "asymmetry": 0.02, "Vzz_axis": "towards a neighbouring Sb", "isotope": "79Br", "quadrupole_coupling_size_MHz": 223, "highest_NQR_line_MHz": 111}}}, "structure": {"cell": {"a": 22.246, "b": 7.772, "c": 10.863, "beta": 91.24}, "sites": [["Fr", "2a", 0, 0, 0], ["Fr", "4i", 0.3277, 0, 0.9921], ["Fr", "4i", 0.332, 0, 0.5133], ["Sb", "4i", 0.1606, 0, 0.2502], ["Br", "4i", 0.1623, 0, 0.9899], ["Br", "4i", 0.1602, 0, 0.4982], ["Br", "8j", 0.0757, 0.2598, 0.2396], ["Br", "8j", 0.2492, 0.256, 0.7477]], "relaxed_in": "r²SCAN+rVV10", "starting_structure": "a guess, made by putting other elements into another crystal's structure, with its cell estimated from like compounds, by learned potentials and a fit to DFT's volumes"}, "ground_state": {"method": "r²SCAN+rVV10", "program": "dft", "energy_above_hull_meV_per_atom": 81, "magnetic_order": "ferromagnetic", "kind_of_order_is_decided_in_this_method": false}, "notes_on_the_results": {"notes": ["By Löwdin's projections, Br2's p orbital along the axis of Vzz holds 1.58 electrons, and the two across it 1.94 each on average; Br3's p orbital along the axis of Vzz holds 1.63 electrons, and the two across it 1.94 each on average; Br4's p orbital along the axis of Vzz holds 1.62 electrons, and the two across it 1.94 each on average. These counts move charge from anions to cations, so they compare only between sites with like neighbours, and to about 0.03 electron. In our tests such counts followed large changes of a gradient, but not always those of about 10%.", "At Fr1, Fr2, Fr3 and Sb, a coarser mesh of k-points may change the gradient by up to a quarter, or by 0.04 × 10²¹ V/m² where it is small.", "The remaining notes are on the crystal's structure and ground state.", "The magnetic order is undecided, since the lowest states are too close to rank with confidence.", "The moments vanish in a run with spin–orbit coupling, so the magnetic order that is given may exist only without it.", "By the formula's charges, its Sb has a partly filled s shell, so in the real crystal those ions may split into two valences, and have no moments. In our tests the lowest forms of BaBiO₃, SrBiO₃ and BiO₂ had two Bi sites and no moments."]}, "run_times": {"this_property": ["r²SCAN+rVV10 single point with electric field gradients, 2 runs (19 atoms, spin-polarised): 74 s (120 k-points) and 4.7 min (216 k-points) on 16 vCPUs.", "r²SCAN+rVV10 single point (19 atoms, 120 k-points, spin-polarised): 89 s on 16 vCPUs (AMD EPYC).", "Together these used 2.0 vCPU-hours."]}}